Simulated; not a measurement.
{"formula": "La(CO3)F", "space_group": "P-62m", "property": "relaxed structure and formation energy", "method": {"name": "r²SCAN", "program": "dft", "known_error": "On oxides and halides in our tests, it missed measured formation enthalpies by 0.07 eV per atom and volumes by 1% on average. Its competing phases and elements may have used any of our builds. Put on one zero, their energies agreed within 0.13 meV per atom in nine of ten, but about one magnetic run in fifty ended in another state."}, "notes": ["A learned potential took the relaxation's first steps, and DFT finished it. No distortion of lower symmetry was looked for, except any that an order of spins or orbitals brings, so the crystal may be unstable against one.", "The hull is built from a list of measured and predicted phases of these elements, in the same method. Most of those were relaxed by a learned potential and then loosely by DFT, which in a few left the potential's cell as it was.", "A label such as O1 counts that element's sites, in the structure's order.", "The formation energy is relative to double hcp La, graphite, O₂ molecules and F₂ molecules.", "Our list of phases has no other structure of this formula, so none was compared.", "The gap in r²SCAN is typically 20 to 30% too narrow, by our tests."], "values": {"formation_energy_eV_per_atom": -2.933, "energy_above_hull_meV_per_atom": 0, "cohesive_energy_eV_per_atom": 6.42, "band_gap_eV": 4.85, "gap_is_direct": false, "least_direct_gap_eV": 4.89, "density_g_per_cm3": 4.84, "volume_Å3_per_atom": 12.46, "magnetic_order": "none", "dimensions_of_bonding": 3, "is_polar": false, "nearest_neighbours_Å": {"C–O": 1.28, "La–F": 2.37}, "neighbours": {"La": "3 F (1 at 2.37 and 2 at 2.44 Å) and 8 O (2 at 2.56, 4 at 2.69 and 2 at 2.92 Å)", "C": "3 O (2 at 1.28 and 1 at 1.29 Å)", "O1": "1 C at 1.29 Å and 2 La at 2.56 Å", "O2": "1 C at 1.28 Å and 3 La (2 at 2.69 and 1 at 2.92 Å)", "F1": "3 La at 2.37 Å", "F2": "3 La at 2.44 Å"}, "shortest_distances_of_other_pairs_Å": {"La–C": 3.17}, "lowest_mixture_of_other_formulas": [{"formula": "La2(CO3)3", "space_group": "I2_13", "share_of_atoms": 0.778, "formation_energy_eV_per_atom": -2.454, "structure_is_from": "our own calculations"}, {"formula": "LaF3", "space_group": "P-3c1", "share_of_atoms": 0.222, "formation_energy_eV_per_atom": -4.508, "structure_is_from": "the Materials Project"}], "energy_above_that_mixture_meV_per_atom": -23}, "structure": {"cell": {"a": 7.254, "c": 4.922}, "sites": [["La", "3f", 0.3271, 0, 0], ["C", "3g", 0.6015, 0, 0.5], ["O", "3g", 0.4231, 0, 0.5], ["O", "6i", 0.6853, 0, 0.2715], ["F", "1a", 0, 0, 0], ["F", "2c", "1/3", "2/3", 0]], "relaxed_in": "r²SCAN", "before_relaxation": {"source": "a calculated one from the Materials Project", "space_group": "P-62m", "cell": {"a": 7.293, "c": 4.974}, "sites": [["La", "3f", 0.3282, 0, 0], ["C", "3g", 0.5997, 0, 0.5], ["O", "3g", 0.4204, 0, 0.5], ["O", "6i", 0.6838, 0, 0.2714], ["F", "1a", 0, 0, 0], ["F", "2c", "1/3", "2/3", 0]]}}, "notes_on_the_results": {"notes": ["Through its 8 O and 3 F, La shares faces with 6 La, edges with 2 C, and corners with 2 La and 4 C. Through its 3 O, C shares edges with 2 La, and corners with 4 La.", "The relaxed crystal is itself among the listed phases, one from the Materials Project, and the Materials Project or the COD lists a sample in its space group.", "No moments survive from a start with parallel spins.", "The band gap is indirect, from M to Γ. The least direct gap lies at Γ."]}, "run_times": {"relaxation_and_ground_state": ["r²SCAN single point, 2 runs (18 atoms): 13 s (200 k-points) and 18 s (80 k-points, spin-polarised) on 4 vCPUs (AMD EPYC).", "r²SCAN relaxation (18 atoms, 80 k-points, 5 steps): 18 s on 4 vCPUs (AMD EPYC).", "r²SCAN single point with band energies, 2 runs (18 atoms, 80 k-points): 20 s (bands at 21 k-points) and 22 s (bands at 48 k-points) on 4 vCPUs (AMD EPYC).", "Together these used 6.1 vCPU-minutes."]}}